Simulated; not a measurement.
{"formula": "Eu2AmTaO6", "space_group": "P2_1/c", "property": "effective masses", "method": {"name": "r²SCAN without spin–orbit coupling or phonons, as the bare bands' conductivity masses, averaged over each edge's carriers at 300 K", "program": "The DFT code and BoltzTraP2 26.3.1"}, "notes": ["A carrier's mass is the harmonic mean over directions.", "The distance to the next band is the least at one k-point, among the states within 0.1 eV of the edge.", "A density-of-states mass is that of one band with both spins which would hold as many carriers.", "The moments are held in their order, which a real crystal may have lost at 300 K. Another order, even of nearly the same energy, can halve or double a heavy mass.", "In reality an actinide's 5f bands are much changed by spin–orbit coupling and by correlation, which are left out, so the figures for any edge that is made of them are only a rough guide.", "r²SCAN puts europium's filled 4f states too high, so the holes here may be theirs where a real crystal's aren't.", "Coordinates of k are in the reciprocal axes of the conventional cell.", "The remaining notes are on the crystal's structure and ground state.", "Nearly all the compounds of Am from which the hull is built are copies of like elements' compounds, so a missing competing phase is likelier than usual.", "r²SCAN can make the volume of a compound of divalent Eu 5% too small.", "A partly filled 5f shell has several states in r²SCAN, and a calculation can end in one that is up to 0.1 eV per atom above the lowest, with another gap and another ranking of the magnetic orders. In our tests against measurement, r²SCAN bound trivalent americium too weakly, by about 0.8 eV for each Am atom, and tetravalent by 0.4. So it can make americium divalent where it really isn't.", "The ground state's moments on americium are the spins alone, without the orbital moments that spin–orbit coupling brings. In trivalent americium, the usual kind, the orbital moment cancels the spin, so americium may really have no moment.", "With spin–orbit coupling a gap in r²SCAN is usually too narrow, so it needn't be nearer the real one than the gap without.", "r²SCAN can choose the wrong magnetic order, or give one to a crystal that really has none."], "caution": "Some of these results are doubtful; see the notes after them.", "values": {"electron_mass_mₑ": 16, "electron_masses_by_direction_mₑ": {"along b": 14, "at 11° from a": 15, "at 11° from the normal to the ab plane": 22}, "electron_density_of_states_mass_mₑ": 13, "effective_density_of_conduction_states_at_300_K_per_cm3": 1.2e+21, "conduction_bottom_at": "zone-boundary point k = (0, 0.5, 0.5)", "distance_to_the_next_conduction_band_of_its_spin_eV": 0.0, "distance_to_the_conduction_bottom_of_the_other_spin_eV": 1.2, "hole_mass_mₑ": 33, "hole_masses_by_direction_mₑ": {"at 6° from [10−1]": 27, "along b": 37, "at 26° from the normal to the bc plane": 38}, "hole_density_of_states_mass_mₑ": 12, "effective_density_of_valence_states_at_300_K_per_cm3": 1e+21, "valence_top_at": "Γ", "distance_to_the_next_valence_band_of_its_spin_eV": 0.0, "distance_to_the_valence_top_of_the_other_spin_eV": "over 3"}, "structure": {"cell": {"a": 5.796, "b": 5.989, "c": 10.115, "beta": 124.53}, "sites": [["Eu", "4e", 0.2656, 0.0542, 0.748], ["Am", "2a", 0, 0, 0], ["Ta", "2d", 0.5, 0, 0.5], ["O", "4e", 0.1615, 0.0446, 0.2754], ["O", "4e", 0.2796, 0.6828, 0.0567], ["O", "4e", 0.3936, 0.2238, 0.0666]], "relaxed_in": "r²SCAN", "starting_structure": "a guess, made by putting other elements into another crystal's structure, with its cell estimated from like compounds, by learned potentials and a fit to DFT's volumes"}, "ground_state": {"method": "r²SCAN", "program": "dft", "energy_above_hull_meV_per_atom": 7, "magnetic_order": "ferromagnetic"}, "notes_on_the_results": {"notes": ["Spin–orbit coupling, which is left out, takes much of r²SCAN's gap, so the real masses may be far from these, and even several times lighter.", "Two bands of one spin meet at the conduction bottom, to within 5 meV.", "Holes, whose edge lies at Γ: 27.3 mₑ at 6° from [10−1], 37.4 along b and 38.0 at 26° from the normal to the bc plane, with a harmonic mean of 33.4. Their density-of-states mass, that of one band with both spins which would hold as many carriers as all their valleys do, is 11.9 mₑ. At the edge's own wavevector, the next band of its spin lies 0.06 eV lower. Among the states within 0.1 eV of the edge, that vertical distance falls to zero. The other spin's edge lies about 3.43 eV lower.", "HSE06 puts the conduction bottom at zone-boundary point k = (0.5, 0, 0), so the electrons' masses may differ from these.", "The gap of these bands, 0.12 eV, is well under HSE06's, 1.15, so their edges may be other states than the real ones, or have other shapes.", "The remaining notes are on the crystal's structure and ground state.", "r²SCAN puts europium's filled 4f states too high, so the real gap may be much wider than r²SCAN's. r²SCAN puts the filled 5f levels of americium too high and the empty ones too low, so the real gap may be much wider than r²SCAN's, as it was by 1.5 to 2 eV in our tests of three dioxides."], "on_the_method": {"known_error": "We have no test on magnets or on bands as narrow as its electrons' and holes', whose masses depend strongly on the functional, and whose real carriers often hop as small polarons."}}, "run_times": {"this_property": ["r²SCAN single point with band energies, 4 runs (20 atoms, 160 k-points, spin-polarised): from 7.7 min (bands at 293 k-points) to 14 min (bands at 320 k-points) on 16 vCPUs (Intel Xeon), summing to 44 min.", "BoltzTraP2, band interpolation and Boltzmann transport (20 atoms, 32 bands, 316 irreducible k-points): 7 s on 4 vCPUs (Intel Xeon).", "Together these used 12 vCPU-hours."]}}